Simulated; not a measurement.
{"formula": "ZnGeF6", "space_group": "Fm-3m", "property": "phonon spectrum", "method": {"name": "harmonic phonons by finite displacements in r²SCAN", "program": "Our DFT code for the forces and phonopy 4.13 for the interpolation, with our own scripts for the force constants and sums", "known_error": "In our tests of r²SCAN, 11 of 136 crystals with a measured structure had an imaginary mode, and in 7 crystals whose lowest mode was at 20i to 73i cm⁻¹, VASP's lay within 9 cm⁻¹ of it."}, "notes": ["The force constants are from frozen waves at 8 distinct wavevectors, on a superlattice that is at least 21 Å across.", "The LO–TO splitting is from Born charges and ε∞ found by perturbation theory in our DFT code with r²SCAN.", "The optical frequencies at Γ are without the shift of the longitudinal modes.", "The zone's boundary is listed only where a wave doubles the cell.", "The dispersion's lines are in the reciprocal axes of the conventional cell, and run from Γ up to the wave that doubles the primitive cell. A point with * is interpolated, which is least sure for the lowest branches, and can make a real mode imaginary. At ζ = 0 the longitudinal modes have their shift for that direction.", "A negative frequency is an imaginary one.", "The remaining notes are on the crystal's structure and ground state.", "The gap of a halide in r²SCAN is typically 25 to 35% too narrow, by our tests."], "caution": "Some of these results are doubtful; see the notes after them.", "structure": {"cell": {"a": 7.608}, "sites": [["Zn", "4a", 0, 0, 0], ["Ge", "4b", 0.5, 0.5, 0.5], ["F", "24e", 0.2639, 0, 0]], "relaxed_in": "r²SCAN", "starting_structure": "a calculated one from the Open Quantum Materials Database"}, "values": {"has_imaginary_modes": true, "most_imaginary_frequency_cm-1": -72, "most_imaginary_at": "Γ", "highest_frequency_cm-1": 718, "optical_frequencies_at_gamma_cm-1": [-72, -72, -72, 186, 186, 186, 187, 187, 187, 303, 303, 303, 338, 338, 338, 463, 463, 617, 617, 617, 699], "highest_longitudinal_frequency_at_gamma_cm-1": 706, "frequencies_at_zone_boundary_cm-1": {"X": [-71, 65, 65, 102, 112, 112, 186, 186, 190, 201, 201, 204, 273, 273, 306, 347, 347, 372, 463, 615, 617, 617, 620, 672], "L": [46, 61, 61, 98, 98, 167, 167, 192, 192, 205, 205, 217, 287, 287, 303, 316, 316, 354, 517, 517, 582, 582, 686, 718]}, "dispersion_cm-1": {"(ζ, 0, 0)": {"ζ = 0": [-72, -72, -72, 0, 0, 0, 186, 186, 186, 187, 187, 257, 303, 303, 303, 338, 338, 353, 463, 463, 617, 617, 699, 706], "ζ = 1/4*": [-72, -53, -53, 26, 26, 79, 186, 186, 186, 188, 188, 246, 299, 299, 304, 340, 340, 349, 463, 480, 617, 617, 692, 705], "ζ = 1/2": [-72, 45, 45, 57, 57, 139, 186, 186, 188, 192, 192, 210, 290, 290, 305, 343, 343, 349, 463, 523, 617, 617, 674, 697], "ζ = 3/4*": [-71, 60, 60, 98, 98, 133, 186, 186, 189, 196, 198, 198, 278, 278, 306, 346, 346, 362, 463, 573, 618, 618, 649, 682], "ζ = 1": [-71, 65, 65, 102, 112, 112, 186, 186, 190, 201, 201, 204, 273, 273, 306, 347, 347, 372, 463, 615, 617, 617, 620, 672]}, "(ζ, ζ, 0)": {"ζ = 0": [-72, -72, -72, 0, 0, 0, 186, 186, 186, 187, 187, 257, 303, 303, 303, 338, 338, 353, 463, 463, 617, 617, 699, 706], "ζ = 1/4*": [-57, -49, -35, 37, 67, 93, 181, 188, 189, 190, 193, 244, 299, 300, 300, 325, 342, 351, 472, 486, 604, 617, 691, 709], "ζ = 1/2": [43, 56, 64, 70, 100, 149, 180, 191, 192, 193, 201, 215, 289, 291, 292, 315, 348, 353, 501, 517, 582, 618, 681, 702], "ζ = 3/4*": [-35, 89, 93, 93, 101, 114, 186, 192, 193, 196, 198, 204, 278, 279, 298, 334, 347, 366, 487, 552, 603, 620, 671, 676], "ζ = 1": [-71, 65, 65, 102, 112, 112, 186, 186, 190, 201, 201, 204, 273, 273, 306, 347, 347, 372, 463, 615, 617, 617, 620, 672]}, "(ζ, ζ, ζ)": {"ζ = 0": [-72, -72, -72, 0, 0, 0, 186, 186, 186, 187, 187, 257, 303, 303, 303, 338, 338, 353, 463, 463, 617, 617, 699, 706], "ζ = 1/8*": [-65, -62, -62, 37, 37, 55, 183, 186, 186, 189, 189, 254, 301, 301, 303, 335, 335, 353, 469, 469, 613, 613, 695, 710], "ζ = 1/4": [-43, -29, -29, 70, 70, 105, 178, 186, 186, 197, 197, 244, 296, 296, 303, 327, 327, 353, 486, 486, 603, 603, 691, 714], "ζ = 3/8*": [29, 48, 48, 91, 91, 146, 171, 189, 189, 203, 203, 229, 290, 290, 303, 319, 319, 354, 506, 506, 590, 590, 688, 717], "ζ = 1/2": [46, 61, 61, 98, 98, 167, 167, 192, 192, 205, 205, 217, 287, 287, 303, 316, 316, 354, 517, 517, 582, 582, 686, 718]}}, "density_of_states": {"bin_width_cm-1": 40, "percent_of_modes": [2, 8, 9, 3, 18, 7, 2, 12, 11, 1, 0, 1, 4, 2, 3, 6, 3, 5], "percent_imaginary": 3.2}, "mean_frequency_cm-1": null, "zero_point_energy_meV_per_atom": null, "vibrational_entropy_J_per_K_mol_atoms": null, "isochoric_heat_capacity_J_per_K_mol_atoms": null}, "ground_state": {"method": "r²SCAN", "program": "our DFT code", "energy_above_hull_meV_per_atom": 28, "magnetic_order": "none"}, "notes_on_the_results": {"notes": ["There are imaginary modes at 5 of the 8 wavevectors that were calculated. The lowest calculated mode is 72i cm⁻¹ at Γ. It has 100% of its kinetic energy on F. F moves furthest. So the crystal would distort at 0 K, unless zero-point motion prevents it. Heat can make such a structure stable, which harmonic phonons can't show.", "The sums over the modes don't count as values, since they need every mode to be real. With every imaginary mode, which is 3.2% of all, taken as a real one of the same size, the sums over the zone give a mean frequency of 298 cm⁻¹, a zero-point energy of 55.4 meV per atom, and at 298 K an entropy of 25.4 and a heat capacity of 20.3 J/(K·mol of atoms). The lowest gap in the spectrum runs from 257 to 273 cm⁻¹.", "The remaining notes are on the crystal's structure and ground state.", "The crystal lies 28 meV per atom above another structure of this formula, one built by analogy with a form of ZnSnF₆, in space group R-3."]}, "run_times": {"this_property": ["Our DFT code, r²SCAN single point, 5 runs (8 atoms, 256 k-points): 7 to 18 s each on 4 vCPUs (AMD EPYC), summing to 76 s.", "Our DFT code, r²SCAN single point, 27 runs: from 9 s (16 atoms, 128 k-points) to 23 s (32 atoms, 64 k-points) on 16 vCPUs (AMD EPYC), summing to 8.1 min.", "Our DFT code, r²SCAN DFPT permittivity and Born charges with their ground state (8 atoms, 5×5×5 k-mesh, further k-points of its own for the field's response): 11 s on 4 vCPUs (AMD EPYC).", "phonopy, phonon spectrum and thermal properties from given force constants (8 atoms): 2 s on 4 vCPUs (AMD EPYC).", "phonopy, phonon density of states from given force constants (8 atoms): 3 s on 4 vCPUs (AMD EPYC).", "phonopy, phonon dispersion from given force constants (8 atoms): 2 s on 4 vCPUs (AMD EPYC).", "Together these used 2.3 vCPU-hours."]}}